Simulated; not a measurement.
{"formula": "CdMnPa2O8", "space_group": "C2", "property": "relaxed structure and formation energy", "method": {"name": "r²SCAN", "program": "dft", "known_error": "On compounds of Pa to Cm in our tests, with or without rVV10, it missed over 50 measured formation enthalpies by 0.07 to 0.08 eV per atom and 147 volumes by 2.2% on average. Its competing phases and elements may have used any of our builds. Put on one zero, their energies agreed within 0.13 meV per atom in nine of ten, but about one magnetic run in fifty ended in another state."}, "notes": ["A learned potential took the relaxation's first steps, and DFT finished it. No distortion of lower symmetry was looked for, except any that an order of spins or orbitals brings, so the crystal may be unstable against one.", "The values with spin–orbit coupling rest on a further run, with no atom moved and the spins started along c. All the others leave it out. With Pa to Cm we haven't tested the coupling's effect on the formation energy against measurement, and it can differ much between functionals and between programs.", "The hull is built from a list of measured and predicted phases of these elements, in the same method. Most of those were relaxed by a learned potential and then loosely by DFT, which in a few left the potential's cell as it was.", "In our tests the cohesive energies of 22 transition metals missed by 0.4 eV per atom on average, and a compound carries its elements' errors in proportion.", "In our tests the cohesive energies of Th to Cm missed by up to 1 eV per atom.", "A label such as Pa1 counts that element's sites, in the structure's order.", "Our list of phases has no other structure of this formula, so none was compared.", "Few compounds of Pa have been made, so a missing competing phase is likelier than usual.", "Protactinium has no stable isotope, so this crystal is radioactive.", "Its gap is called direct or indirect in the zone of the magnetic cell, which is twice as large as the crystal's primitive cell and folds its bands.", "r²SCAN can choose the wrong magnetic order, or give one to a crystal that really has none."], "caution": "Some of these results are doubtful; see the notes after them.", "structure": {"cell": {"a": 6.894, "b": 10.922, "c": 5.23, "beta": 131.01}, "sites": [["Cd", "2a", 0, 0, 0], ["Mn", "2b", 0, 0.6982, 0.5], ["Pa", "2a", 0, 0.4874, 0], ["Pa", "2b", 0, 0.2407, 0.5], ["O", "4c", 0.1857, 0.3913, 0.8663], ["O", "4c", 0.2151, 0.6518, 0.9695], ["O", "4c", 0.2195, 0.8141, 0.555], ["O", "4c", 0.2483, 0.5866, 0.4919]], "relaxed_in": "r²SCAN", "before_relaxation": {"source": "a calculated one from the Alexandria database", "space_group": "I-4", "cell": {"a": 5.363, "c": 10.97}, "sites": [["Cd", "2a", 0, 0, 0], ["Mn", "2c", 0, 0.5, 0.25], ["Pa", "2b", 0, 0, 0.5], ["Pa", "2d", 0, 0.5, 0.75], ["O", "8g", 0.1836, 0.2514, 0.3297], ["O", "8g", 0.1864, 0.3062, 0.5906]]}}, "values": {"formation_energy_eV_per_atom": -2.894, "energy_above_hull_meV_per_atom": 106, "cohesive_energy_eV_per_atom": 6.21, "band_gap_eV": 1.86, "gap_is_direct": false, "least_direct_gap_eV": 1.94, "density_g_per_cm3": 8.46, "volume_Å3_per_atom": 12.38, "magnetic_order": "antiferromagnetic", "kind_of_order_is_decided_in_this_method": true, "net_moment_μB_per_formula_unit": 0.0, "formation_energy_with_spin_orbit_eV_per_atom": -2.91, "band_gap_with_spin_orbit_eV": 1.83, "dimensions_of_bonding": 3, "is_polar": true, "nearest_neighbours_Å": {"Mn–O": 1.84, "Pa–O": 2.1, "Cd–O": 2.15}, "neighbours": {"Cd": "6 O (2 at 2.15, 2 at 2.22 and 2 at 2.49 Å)", "Mn": "6 O (2 at 1.84, 2 at 1.93 and 2 at 2.12 Å)", "Pa1": "8 O at 2.10 to 2.61 Å", "Pa2": "8 O at 2.19 to 2.40 Å [distorted PaO₈ triangular dodecahedron]", "O1": "2 Pa at 2.10 and 2.19 Å and 1 Cd at 2.15 Å", "O2": "1 Mn at 1.93 Å, 2 Pa at 2.31 and 2.40 Å and 1 Cd at 2.49 Å", "O3": "1 Mn at 1.84 Å and 2 Pa at 2.28 and 2.61 Å", "O4": "1 Mn at 2.12 Å, 1 Cd at 2.22 Å and 2 Pa at 2.22 and 2.40 Å"}, "shortest_distances_of_other_pairs_Å": {"Cd–Mn": 3.4, "Cd–Pa": 3.45, "Mn–Pa": 3.48, "Pa–Pa": 3.75}, "lowest_mixture_of_other_formulas": [{"formula": "CdPa2O6", "space_group": "Immm", "share_of_atoms": 0.75, "formation_energy_eV_per_atom": -3.33, "structure_is_by_analogy": true}, {"formula": "MnO2", "space_group": "P4_2/mnm", "share_of_atoms": 0.25, "formation_energy_eV_per_atom": -2.008, "structure_is_from": "the Materials Project"}], "energy_above_that_mixture_meV_per_atom": 106}, "notes_on_the_results": {"notes": ["The crystal's relaxation began in space group I-4 with 12 atoms in the primitive cell, and didn't keep that symmetry.", "Through its 6 O, Cd shares edges with 2 Mn and 4 Pa, and corners with 4 Pa. Through its 6 O, Mn shares edges with 2 Cd and 4 Pa, and corners with 4 Pa. Through its 8 O, each Pa shares edges with 2 Cd, 2 Mn and 4 Pa, and corners with 2 Cd and 2 Mn.", "The formation energy is relative to hcp Cd, antiferromagnetic δ-Mn (lower in r²SCAN than its usual form), tetragonal Pa and O₂ molecules.", "The starting structure's symmetry leaves electrons in a partly filled degenerate level, so strains that split it were tried too, and led to this state.", "Without a U, the gap in r²SCAN of a compound with moments on an open d shell can be several times too narrow."]}, "run_times": {"relaxation_and_ground_state": ["The learned potential PET-OMat, first guess at the structure, which DFT may not use (12 atoms): 13 s on 4 vCPUs (Intel Xeon).", "r²SCAN single point, 11 runs (12 atoms): from 19 s (128 k-points, light settings) to 29 s (96 k-points, spin-polarised, light settings) on 4 vCPUs (Intel Xeon), summing to 4.7 min.", "r²SCAN single point, 13 runs (spin-polarised): from 7 s (24 atoms, 48 k-points, light settings) to 85 s (24 atoms, 144 k-points) on 16 vCPUs, summing to 5.8 min.", "r²SCAN relaxation, 5 runs (spin-polarised): from 14 s (12 atoms, 144 k-points, 2 steps) to 84 s (24 atoms, 60 k-points, 9 steps) on 16 vCPUs (Intel Xeon), summing to 3.7 min.", "r²SCAN single point with band energies, 3 runs (24 atoms, spin-polarised): from 12 s (3×3×3 k-mesh, bands at 12 k-points) to 2.0 min (144 k-points, bands at 77 k-points) on 16 vCPUs (Intel Xeon), summing to 3.4 min.", "r²SCAN+SOC single point with band energies (24 atoms, 3×3×3 k-mesh, bands at 12 k-points): 54 s on 16 vCPUs (Intel Xeon).", "Together these used 4.0 vCPU-hours."]}}